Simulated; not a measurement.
{"property": "formation energy and charge levels of a defect in a 2D semiconductor or insulator", "host": "monolayer InSe (GaSe type)", "formula": "InSe", "defect": "an adatom of Pt", "symbol": "Pt_ad", "series": ["Adatoms on monolayer InSe, with what is put in changing", "Monolayers with Pt as an adatom, with the host changing"], "method": "Plane-wave PAW DFT in our DFT code, on a free-standing monolayer that repeats only in its plane, with no symmetry and no vibrations. r²SCAN+rVV10 made 100 rough relaxations in a cell of 36 sites at one k-point, from different sites, remade bonds, random moves and net spins, and from the lowest neutral shapes among 120 relaxations in the learned potential PET-MAD and in another. r²SCAN+rVV10 relaxed the lowest few at each charge in the main cell of 144 sites at Γ, and HSE06, which has no dispersion here, relaxed the lowest few of those, and each charge's shape at the next. r²SCAN+rVV10 also tried HSE06's lowest. rev-vdW-DF2 relaxed only r²SCAN+rVV10's lowest, or failing that HSE06's. Each of these three functionals has its own lattice, which is held. Forces were brought under 0.025 eV/Å. The charges from −2 to +2 were tried. The screened hybrid is a single point on HSE06's structure. It is r²SCAN with a share of exact exchange that follows the sheet's calculated screening, from 14% at short range to 100% at long range. Spin–orbit coupling is only in the values that name it, which are single points with any moment along the normal. Each listed charge's lowest state in the main cell was tested by our DFT code's search for lower electronic states. A charged cell is corrected to a lone defect by our own form of the dielectric-slab correction (after Komsa and others, Phys. Rev. X 4, 031044), with r²SCAN+rVV10's static polarisabilities and the far atoms' potentials.", "lab_check_and_known_error": "This kind missed its lab check for levels, sites and ionisation energies, and passed it for the type of doping. The levels were measured by tunnelling in Mo and W dichalcogenides on substrates, while these sheets are free, and are themselves uncertain by 0.1 to 0.35 eV. With spin–orbit shifts added, HSE06's one-electron levels missed 21 measured depths by 0.30 eV on average (14% of the gap, against a mark of 10%), mostly by being shallower, and ordered 87% of clearly different pairs rightly. Its charge transition levels missed 12 by 0.29 eV (15%), the screened hybrid's by 0.27 (14%), and both ordered only 55% rightly. HSE06 had the measured type of doping in 24 of 26 cases, and the site, shape or spin in 10 of 14, some of them measured on thicker crystals, and two hosts' ionisation energies missed by 3% on average. Before doubtful measurements were set aside those were 25 of 29, 10 of 15 and, for three hosts, 6%. No formation energy was checked against a measurement. In r²SCAN+rVV10, and mostly in Mo and W dichalcogenides, a cell about twice as large moved formation energies and levels by 0.02 eV on average (under 1% of the mean energy or gap), though a shallow carrier's can move by 0.2. In that functional VASP repeated 49 formation energies to 0.02 eV on average (0.7% of their mean size), and 99 levels to under 0.01 eV (0.3% of the gap). In 59 cases from across this kind, a search with three times the starts found an HSE06 state that was over 0.1 eV lower (4% of a typical gap) at 10 of 195 charges, by up to 0.85 eV, though at none in a Mo or W dichalcogenide.", "definitions": "A defect counts as named while its guests stay near their sites and no other atom leaves its own by most of a bond. Other defects of the same atoms, such as swaps, weren't searched in full. Charge transition levels are thermodynamic, between the lowest shapes and spins found at each charge, and include the weakly screened energy of charging a sheet in vacuum. Of the band gaps, only the screened hybrid's and G₀W₀'s have that energy too, so a level just beyond another method's edge (a negative depth) can be inside a free sheet's gap. The screened hybrid's depths can be a few tenths of an eV too large, as its gap is mostly wider than G₀W₀'s and lacks spin–orbit coupling. A substrate or a dielectric would narrow the gap, and make donors and acceptors shallower. A carrier spreads over the cell if its mean weight on the outer half of the atoms is over 60% of that on all. A charge that is only such a carrier isn't counted, and a method that doesn't hold a charge has no value for its levels. A defect that is positive at mid-gap acts as a donor, and one that is negative as an acceptor, while a neutral one may still be a deep trap. There two charges are given where a level lies within 0.1 eV, and a neutral defect's spread carrier counts as given up. The screening length is 2π times the in-plane polarisability. One-electron levels are Kohn–Sham eigenvalues above that method's valence band, aligned by the far atoms with no charge correction. They're among the ten bands on either side of the last filled one, less those that spread over the cell. Without spin or spin–orbit coupling each holds two electrons. HSE06's solid reservoirs have r²SCAN+rVV10's cells, which are scaled to its own minimum unless they hold layers, chains or molecules. In a limit that is rich in one of the host's elements, the monolayer sets the other's, and no further compound is considered. A method in which the monolayer is unstable against its elements has no such limits. Heights count from the bent sheet, and nearest atoms are in Å from the defect's middle, with z along the normal. Moments are Hirshfeld's. A small v is a vacancy.", "notes": ["HSE06 suits metals poorly, so its formation energies that rest on metallic Pt are less sure, though the levels don't rest on that. In HSE06, r²SCAN+rVV10 and rev-vdW-DF2 that metal has a cohesion of about 4.9, 6.1 and 5.9 eV an atom.", "In HSE06 neutral Pt_ad is metastable, since a separate search found the same atom 1.26 eV lower inside the layer. No barrier between them was calculated.", "In HSE06 the level to the charge +2 lies well inside the valence band, and isn't listed.", "In HSE06 the level to the charge -2 lies well inside the conduction band, and isn't listed.", "In HSE06 the charge +1 is stable over less than 0.15 eV, which is within the method's error."], "host_values": {"lattice_constants_Å": {"HSE06": [4.039], "r²SCAN+rVV10": [4.007], "rev-vdW-DF2": [4.049]}, "bonds_in_HSE06_Å": {"In–Se": [2.65], "In–In": [2.8]}, "band_gap_eV": {"HSE06": 2.27, "screened hybrid": 3.18, "r²SCAN+rVV10": 2.07, "rev-vdW-DF2": 1.46, "r²SCAN+rVV10 with spin–orbit coupling": 2.05, "G₀W₀ from r²SCAN, on HSE06's structure": 3.02}, "valence_band_from_the_vacuum_eV": {"HSE06": -6.43, "screened hybrid": -6.95, "r²SCAN+rVV10": -6.27, "rev-vdW-DF2": -6.16, "r²SCAN+rVV10 with spin–orbit coupling": -6.24}, "static_screening_length_in_r²SCAN+rVV10_Å": 40.1, "carriers_trapped_by_the_perfect_sheet": {"about": "In the same cells and methods, the sheet with no defect was searched for a pair of holes or of electrons that traps itself, from joined atoms and broken bonds, and in HSE06 for a single carrier, from a few distortions. A positive depth means that they are lower trapped than in the band, and a negative one that the state is metastable. No barrier to trapping was calculated, and none of this was checked against a measurement.", "states": [{"carriers": "a hole", "structure_in_HSE06": "No bond is made or broken. The largest moment is 0.09 μB, on Se.", "transition": "(+1/0)", "above_the_valence_band_eV": {"HSE06": -0.24, "screened hybrid": 0.2}}, {"carriers": "two holes", "structure_in_HSE06": "One In lies 1.09 Å outwards from a site of In, with 3 Se at 2.52 Å. One In lies 1.09 Å outwards from a site of In, with 3 Se at 2.52 Å. Those two sites are 2.80 Å apart, one above the other.", "transition": "(+2/0)", "above_the_valence_band_eV": {"HSE06": -0.41, "screened hybrid": -0.05, "r²SCAN+rVV10": -0.74}}]}, "formation_energy_eV_per_formula_unit": {"HSE06": -1.29, "r²SCAN+rVV10": -1.2, "rev-vdW-DF2": -0.89}}, "formation_energy_when_neutral_eV": {"from fcc Pt": {"HSE06": 1.33, "r²SCAN+rVV10": 1.81, "rev-vdW-DF2": 1.62}}, "energy_released_as_the_free_neutral_atom_joins_the_sheet_eV": {"HSE06": 3.52, "r²SCAN+rVV10": 4.29, "rev-vdW-DF2": 4.28}, "charge_with_the_Fermi_level_at_mid_gap": {"HSE06": "0", "screened hybrid": "0", "r²SCAN+rVV10": "0", "rev-vdW-DF2": "0"}, "charges_stable_within_the_gap": {"HSE06": [1, 0], "screened hybrid": [1, 0, -1]}, "charge_transition_levels": [{"transition": "(+1/0)", "from_the_vacuum_eV": {"HSE06": -6.3, "screened hybrid": -6.38, "r²SCAN+rVV10": -6.25, "rev-vdW-DF2": -6.25, "r²SCAN+rVV10 with spin–orbit coupling": -6.21}, "above_the_valence_band_eV": {"HSE06": 0.13, "screened hybrid": 0.57, "r²SCAN+rVV10": 0.02, "rev-vdW-DF2": -0.09, "r²SCAN+rVV10 with spin–orbit coupling": 0.03}, "below_the_conduction_band_eV": {"HSE06": 2.14, "screened hybrid": 2.61, "r²SCAN+rVV10": 2.05, "rev-vdW-DF2": 1.55, "r²SCAN+rVV10 with spin–orbit coupling": 2.02}}, {"transition": "(0/-1)", "from_the_vacuum_eV": {"HSE06": -4.05, "screened hybrid": -4.12, "r²SCAN+rVV10": -4.14, "r²SCAN+rVV10 with spin–orbit coupling": -4.13}, "above_the_valence_band_eV": {"HSE06": 2.39, "screened hybrid": 2.82, "r²SCAN+rVV10": 2.13, "r²SCAN+rVV10 with spin–orbit coupling": 2.11}, "below_the_conduction_band_eV": {"HSE06": -0.12, "screened hybrid": 0.35, "r²SCAN+rVV10": -0.06, "r²SCAN+rVV10 with spin–orbit coupling": -0.06}}], "agreement_of_the_methods": "HSE06, r²SCAN+rVV10 and rev-vdW-DF2 agree on the sign of the formation energy from the elements, and span 0.48 eV, or 27% of the largest. HSE06, screened hybrid, r²SCAN+rVV10 and rev-vdW-DF2 agree on its charge at mid-gap. From the vacuum, the 4 functionals' (+1/0) levels span 0.13 eV, or 6% of HSE06's gap. From the vacuum, the 3 functionals' (0/-1) levels span 0.09 eV, or 4% of HSE06's gap.", "states": [{"charge": 1, "method": "HSE06", "net_spin_μB": 1, "structure": "One Pt lies 2.65 Å from the sheet's middle plane, with 3 Se at 2.30 and 2.63 (×2) Å and 3 In at 2.65 (×2) and 3.26 Å. Of the host's atoms, these have drawn apart: In–Se from 2.65 to 3.34 Å and In–Se from 2.65 to 3.35 Å.", "largest_moments_μB": ["Se 0.47", "Pt 0.31"], "Bader_charges_e": ["Pt -0.34"], "one_electron_levels_in_the_gap_eV": {"HSE06": ["1.08: down, empty, 60% on Se, 28% on Pt, 13% on In"], "r²SCAN+rVV10 with spin–orbit coupling": ["0.65: empty"]}, "charge_correction_eV": 0.68, "nearest_atoms": ["Pt 0.00 0.00 2.65", "Se 1.94 1.11 3.22", "Se -2.50 0.80 2.72", "Se -0.56 -2.57 2.72", "In -0.58 2.21 1.31", "In 1.62 -1.61 1.30", "In -2.58 -1.49 1.32"]}, {"charge": 0, "method": "HSE06", "net_spin_μB": 0, "structure": "One Pt lies 2.65 Å from the sheet's middle plane, in a hollow, with 2 Se at 2.42 Å and 3 In at 2.51 and 2.95 (×2) Å. Of the host's atoms, these have drawn apart: In–Se from 2.65 to 3.45 Å and In–Se from 2.65 to 3.46 Å.", "Bader_charges_e": ["Pt -0.44"], "one_electron_levels_in_the_gap_eV": {"HSE06": ["0.02 (×2): filled, 64% on Se, 33% on In", "0.11: filled, 61% on Se, 27% on Pt, 12% on In"], "r²SCAN+rVV10 with spin–orbit coupling": ["0.01 (×2): filled", "0.06 (×2): filled", "0.36 (×2): filled"]}, "nearest_atoms": ["Pt 0.00 0.00 2.73", "Se 2.37 0.31 3.07", "Se -2.37 0.30 3.07", "In -0.01 2.00 1.22", "In -1.97 -1.87 1.58", "In 1.97 -1.87 1.58", "Se 0.00 -3.18 2.82"]}, {"charge": -1, "method": "HSE06", "net_spin_μB": 1, "structure": "One Pt lies 0.05 Å beyond the sheet's outer plane of atoms, in a hollow, with 2 Se at 2.41 Å and 3 In at 2.57, 2.94 and 3.09 Å. Of the host's atoms, these have drawn apart: In–Se from 2.65 to 3.35 Å and In–Se from 2.65 to 3.91 Å.", "largest_moments_μB": ["In 0.27", "In 0.10", "Se 0.09", "In 0.09", "Se 0.07", "In 0.06"], "Bader_charges_e": ["Pt -0.44"], "one_electron_levels_in_the_gap_eV": {"HSE06": ["0.06: up, filled, 65% on Se, 32% on In", "0.10: up, filled, 58% on Se, 34% on In, 8% on Pt", "0.26: up, filled, 56% on Se, 32% on Pt, 12% on In", "1.60: up, filled, 60% on In, 38% on Se", "0.00: down, filled, 65% on Se, 34% on In", "0.09: down, filled, 64% on Se, 31% on In, 5% on Pt", "0.12: down, filled, 56% on Se, 34% on In, 11% on Pt", "0.28: down, filled, 56% on Se, 32% on Pt, 12% on In"], "r²SCAN+rVV10 with spin–orbit coupling": ["0.05 (×3): filled", "0.07: filled", "0.19 (×2): filled", "0.55 (×2): filled", "1.44: filled", "1.99: empty"]}, "charge_correction_eV": 0.67, "nearest_atoms": ["Pt 0.00 0.00 2.81", "Se 2.36 0.05 3.26", "Se -2.39 0.14 3.08", "In 0.52 1.91 1.17", "In 1.85 -1.96 1.62", "In -2.03 -1.98 1.58", "Se -0.10 -3.36 2.79", "Se -0.08 3.99 2.73"]}], "run_times": ["r²SCAN+rVV10 single point in our DFT code (36 atoms): 12 s on 4 vCPUs (AMD EPYC).", "r²SCAN+rVV10 rough relaxations of the search, up to eight in turn, in our DFT code, 18 runs (37 atoms): 85 to 1,075 s each on 4 vCPUs (AMD EPYC, Intel Xeon).", "relaxations with a learned potential, and not DFT (37 atoms): 14 s on one shared H100.", "relaxations with the learned potential PET-MAD, and not DFT (37 atoms): 294 s on 16 vCPUs (AMD EPYC).", "r²SCAN+rVV10 single point in our DFT code, 5 runs (144 to 145 atoms): 93 to 268 s each on 16 vCPUs (AMD EPYC, Intel Xeon).", "r²SCAN+rVV10 relaxation in our DFT code, 8 runs (145 atoms): 184 to 754 s each on 16 vCPUs (AMD EPYC, Intel Xeon).", "r²SCAN+rVV10 relaxation in our DFT code, in which at least one calculation stopped for want of memory, 4 runs (145 atoms): 117 to 1,017 s each on 16 vCPUs (AMD EPYC, Intel Xeon).", "r²SCAN+rVV10 relaxation in our DFT code, 2 runs (145 atoms): 23 to 26 s each on one H200.", "HSE06 single point in our DFT code (144 atoms): 15 s on one H200.", "HSE06 relaxation in our DFT code, 5 runs (145 atoms): 413 to 2,051 s each on 16 vCPUs (AMD EPYC, Intel Xeon).", "HSE06 relaxation in our DFT code, 12 runs (145 atoms): 15 to 52 s each on one H200.", "HSE06 relaxation in our DFT code (145 atoms): 18 s on one H100.", "r²SCAN+rVV10 relaxation in our DFT code, 2 runs (145 atoms): 167 to 365 s each on 60 vCPUs (AMD EPYC, Intel Xeon).", "HSE06 search for a lower electronic state in our DFT code, 4 runs (145 atoms): 48 to 62 s each on one H200.", "r²SCAN+rVV10 search for a lower electronic state in our DFT code, in which at least one calculation stopped for want of memory, 5 runs (145 atoms): 100 to 423 s each on 16 vCPUs (AMD EPYC).", "r²SCAN+rVV10 search for a lower electronic state in our DFT code (145 atoms): 942 s on 60 vCPUs (Intel Xeon).", "screened hybrid single point in our DFT code (144 atoms): 60 s on one H200.", "screened hybrid single point with a search for a lower electronic state in our DFT code, 3 runs (145 atoms): 101 to 242 s each on one H200.", "rev-vdW-DF2 single point in our DFT code (144 atoms): 48 s on 16 vCPUs (AMD EPYC).", "rev-vdW-DF2 relaxation with a search for a lower electronic state in our DFT code, 5 runs (145 atoms): 113 to 791 s each on 16 vCPUs (AMD EPYC, Intel Xeon).", "r²SCAN+rVV10 spin–orbit single point in our DFT code (144 atoms): 19 s on one H200.", "r²SCAN+rVV10 spin–orbit single point with a search for a lower electronic state in our DFT code (145 atoms): 627 s on 32 vCPUs (AMD EPYC).", "r²SCAN+rVV10 search for a lower electronic state in our DFT code, 3 runs (145 atoms): 21 to 22 s each on one H200.", "r²SCAN+rVV10 spin–orbit single point with a search for a lower electronic state in our DFT code, 3 runs (145 atoms): 34 to 62 s each on one H200.", "r²SCAN+rVV10 single point in our DFT code, in which at least one calculation stopped for want of memory, 2 runs (145 atoms): 170 to 172 s each on 16 vCPUs (Intel Xeon).", "r²SCAN+rVV10 single point in our DFT code, 2 runs (145 atoms): 14 to 20 s each on one H200.", "screened hybrid single point with a search for a lower electronic state in our DFT code, 2 runs (145 atoms): 127 to 255 s each on one H100.", "HSE06 search for a lower electronic state in our DFT code (145 atoms): 2,265 s on 32 vCPUs (AMD EPYC).", "r²SCAN+rVV10 search for a lower electronic state in our DFT code (145 atoms): 26 s on one H100.", "r²SCAN+rVV10 spin–orbit single point with a search for a lower electronic state in our DFT code (145 atoms): 38 s on one H100."]}